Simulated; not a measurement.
{"formula": "CaRuB4", "space_group": "Cmmm", "property": "electric field gradients and quadrupole couplings", "method": {"name": "r²SCAN", "program": "dft", "known_error": "In our tests on 74 crystals, 83 quadrupole couplings of various elements lay typically 10% from the measured ones, and within 25% four times in five, though small ones can be far off."}, "notes": ["The gradients are for atoms at rest. Vzz is the tensor's principal value of largest size. A coupling is the size of eQVzz/h, for the isotope's tabulated quadrupole moment Q (Stone, IAEA, INDC(NDS)-0833, 2021). A site's number counts its element's sites in the structure's order."], "caution": "Some of these results are doubtful; see the notes after them.", "values": {"sites": {"Ca": {"Vzz_1e21_V_per_m2": 0.92, "asymmetry": 0.52, "isotope": "43Ca", "quadrupole_coupling_size_MHz": 0.907, "highest_NQR_line_MHz": 0.189}, "Ru": {"Vzz_1e21_V_per_m2": 3.09, "asymmetry": 0.62, "isotope": "101Ru", "quadrupole_coupling_size_MHz": 34.4, "highest_NQR_line_MHz": 9.68}, "B1": {"Vzz_1e21_V_per_m2": -0.56, "asymmetry": 0.15, "Vzz_axis": "along a (towards a neighbouring B)", "isotope": "11B", "quadrupole_coupling_size_MHz": 0.547, "highest_NQR_line_MHz": 0.275}, "B2": {"Vzz_1e21_V_per_m2": 0.85, "asymmetry": 0.58, "Vzz_axis": "along c", "isotope": "11B", "quadrupole_coupling_size_MHz": 0.834, "highest_NQR_line_MHz": 0.44}, "B3": {"Vzz_1e21_V_per_m2": -0.95, "asymmetry": 0.93, "Vzz_axis": "at 40° to its shortest bond (to B)", "isotope": "11B", "quadrupole_coupling_size_MHz": 0.936, "highest_NQR_line_MHz": 0.531}}}, "structure": {"cell": {"a": 7.35, "b": 9.386, "c": 3.519}, "sites": [["Ca", "4i", 0, 0.1988, 0], ["Ru", "4g", 0.326, 0, 0], ["B", "4h", 0.1275, 0, 0.5], ["B", "4j", 0, 0.4089, 0.5], ["B", "8q", 0.222, 0.3426, 0.5]], "relaxed_in": "r²SCAN", "starting_structure": "a calculated one, made by putting other elements into a structure from the Materials Project or the Crystallography Open Database and relaxing it with the learned potential PET-OMat"}, "ground_state": {"method": "r²SCAN", "program": "dft", "energy_above_hull_meV_per_atom": 31, "magnetic_order": "none"}, "notes_on_the_results": {"notes": ["By Löwdin's projections, B1's p orbital along the axis of Vzz holds 0.86 electrons, and the two across it 0.83 each on average; B2's p orbital along the axis of Vzz holds 0.86 electrons, and the two across it 0.86 each on average; B3's p orbital along the axis of Vzz holds 0.89 electrons, and the two across it 0.81 each on average. These counts move charge from anions to cations, so they compare only between sites with like neighbours, and to about 0.03 electron. In our tests an imbalance of under 0.2 electron followed the gradient poorly.", "At Ca and Ru, a coarser mesh of k-points may change the gradient by up to a quarter, or by 0.04 × 10²¹ V/m² where it is small.", "Where the asymmetry is near 1, Vzz's sign and axis say little."]}, "run_times": {"this_property": ["r²SCAN single point with electric field gradients (12 atoms, 1,458 k-points): 8 s on 16 vCPUs (AMD EPYC).", "r²SCAN single point with electric field gradients (12 atoms, 686 k-points): 14 s on 4 vCPUs (AMD EPYC).", "r²SCAN single point (12 atoms, 686 k-points): 25 s on 4 vCPUs (AMD EPYC).", "Together these used 4.7 vCPU-minutes."]}}